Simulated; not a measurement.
{"formula": "Na2MgPdH6", "space_group": "P4/mmm", "property": "Bader charges", "method": {"name": "r²SCAN, with Bader's analysis of the density", "program": "our DFT code", "known_error": "In our tests on over 100 crystals, our DFT code's and VASP's mean charges of an element differed by 0.01 e in the median, and by about 0.3 e at most, in perchlorates, where our DFT code's match a calculation with all the electrons."}, "notes": ["Sites are numbered by element in the order of the structure's list, and are given only where an element's atoms differ by 0.05 e or more.", "A Bader charge is not an oxidation state: in a salt it's usually smaller, and in an alloy it also counts how the atoms share the space.", "Our own script averages the atoms' charges, and gives any maximum of the density on a bond between two like atoms of a non-metal or metalloid to those atoms.", "Electrons between the atoms, as in an electride, count as an atom's unless the density has a maximum there."], "values": {"mean_charges_e": {"Na": 0.87, "Mg": 1.64, "Pd": -0.06, "H": -0.55}, "charges_of_unlike_sites_e": {"H1": -0.3, "H2": -0.84, "H3": -0.52}, "mean_basin_volumes_Å3": {"Na": 9.0, "Mg": 5.8, "Pd": 19.6, "H": 9.8}}, "structure": {"cell": {"a": 3.743, "c": 7.29}, "sites": [["Na", "2g", 0, 0, 0.273], ["Mg", "1c", 0.5, 0.5, 0], ["Pd", "1d", 0.5, 0.5, 0.5], ["H", "2e", 0, 0.5, 0.5], ["H", "2f", 0, 0.5, 0], ["H", "2h", 0.5, 0.5, 0.2698]], "relaxed_in": "r²SCAN", "starting_structure": "a calculated one from the Alexandria database"}, "ground_state": {"method": "r²SCAN", "program": "our DFT code", "energy_above_hull_meV_per_atom": 32, "magnetic_order": "none"}, "run_times": {"this_property": ["Our DFT code, r²SCAN single point with Bader charges (10 atoms, 968 k-points): 15 s on 4 vCPUs (Intel Xeon)."]}}